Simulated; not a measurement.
{"series": "The residual resistivity of Nb3Al (A15) with defects, about 6 for each 100 of all the crystal's sites", "what_changes": "the defect", "about": "These values are gathered from the members' own records, and the series may have further members that aren't given here. A pair of members is compared in the methods that have both. The methods disagree on it if two put it in opposite orders, each by more than any stated margin, and it's otherwise too close to tell if one is within that margin. Signs are counted likewise. A percentage is null where the mean size is within the margin. Agreement between methods doesn't show that they're right.", "quantities": [{"quantity": "the residual resistivity, in µΩ·cm", "methods_and_checks": ["The Kubo–Greenwood formula on plane-wave DFT in VASP, with our own extrapolation from an added scattering rate η to none, in three random supercells of about 200 sites, with their atoms at rest after relaxations by a learned potential and then PBEsol. The cells' scatter leaves a value unsure by several per cent or more, in all the methods alike, so close members' order is unsure. We didn't calculate whether a crystal would hold so much disorder. We compared about 680 of our results with about 3 defects for each 100 sites, in PBEsol, with the dilute limit by another method and program, which they needn't match exactly. In hosts with ample carriers, about 530 defects with no spin gave a median of 0.99 times that limit, with four fifths between 0.78 and 1.22 times, and all between 0.3 and 2.5. Another 70 weak scatterers, whose limit is under 5 µΩ·cm, gave 0.8 to 2.3 times, and 34 that were run with spin 0.2 to 1.9. In semimetals and other hosts with few carriers, 46 gave 0.1 to 3.3 times. That leaves out the cases that we call unresolved and ten whose guests lay in another place, and no larger amount was compared. The functionals share these errors, so their spread is no bound on them. This method narrowly passed its lab check on crystals. r²SCAN (or PBEsol, for three with moments) was off by a factor of 1.32 on average, where our limit for passing is 1.35, against the measured residual resistivities of 21 crystals with 2 to 26% of vacancies or solutes. It gave 0.6 to 1.3 times the measured value, but 3.5 times for one nitride whose perfect crystal is unstable. It put in the right order all ten pairs that differ only in amount, and whose measured values differ by over 20%. None had interstitials or exchanged atoms, and none was of NiAl, TiN, Ru, Mo, Rh or Ir."], "members": [{"member": "Al on sites of Nb", "note": "The perfect crystal should give zero, but gives 9.8 µΩ·cm in r²SCAN, 10 µΩ·cm in PBEsol and 11 µΩ·cm in LDA, as the fit can take low transitions between a crystal's own bands for scattering. This value may be too high by about as much. In our other runs this crystal has imaginary harmonic phonons in PBEsol, though those hadn't converged with their meshes, and the perfect supercell's atoms moved little here. ", "r²SCAN": 76.4, "PBEsol": 74.3, "LDA": 73.7}, {"member": "Nb on sites of Al", "note": "The perfect crystal should give zero, but gives 9.8 µΩ·cm in r²SCAN, 10 µΩ·cm in PBEsol and 11 µΩ·cm in LDA, as the fit can take low transitions between a crystal's own bands for scattering. This value may be too high by about as much. In our other runs this crystal has imaginary harmonic phonons in PBEsol, though those hadn't converged with their meshes, and the perfect supercell's atoms moved little here. ", "r²SCAN": 61.9, "PBEsol": 59.8, "LDA": 59.1}, {"member": "vacancies on sites of Al", "note": "The perfect crystal should give zero, but gives 9.8 µΩ·cm in r²SCAN, 10 µΩ·cm in PBEsol and 11 µΩ·cm in LDA, as the fit can take low transitions between a crystal's own bands for scattering. But these cells' spectrum in PBEsol is flat on average up to 0.3 eV, and each method's value is within 10% of what its lowest 0.05 eV gives with no fit, so the fit probably doesn't err so here. In our other runs this crystal has imaginary harmonic phonons in PBEsol, though those hadn't converged with their meshes, and the perfect supercell's atoms moved little here. In the relaxation up to 12% of a cell's atoms on sites moved by over 0.6 Å, so the lattice has partly rebuilt itself, and the name says only how it began. A relaxation stopped early, with forces of up to 0.78 eV/Å and pressures of up to 0.5 GPa.", "r²SCAN": 85.5, "PBEsol": 81.8, "LDA": 80.8}, {"member": "vacancies on sites of Nb", "note": "The perfect crystal should give zero, but gives 9.8 µΩ·cm in r²SCAN, 10 µΩ·cm in PBEsol and 11 µΩ·cm in LDA, as the fit can take low transitions between a crystal's own bands for scattering. This value may be too high by about as much. In our other runs this crystal has imaginary harmonic phonons in PBEsol, though those hadn't converged with their meshes, and the perfect supercell's atoms moved little here. ", "r²SCAN": 81.6, "PBEsol": 78.8, "LDA": 77.8}], "agreement": {"margin": 2.0, "all methods": {"on_each_member's_sign": {"agree": 4, "disagree": 0}, "on_each_pair's_order": {"agree": 6, "disagree": 0}}, "PBEsol against r²SCAN": {"on_each_member's_sign": {"agree": 4, "disagree": 0}, "on_each_pair's_order": {"agree": 6, "disagree": 0}, "mean_difference": -2.68, "mean_absolute_difference_as_percent_of_the_mean_size": 3.5, "mean_absolute_difference_in_changes_between_members_as_percent_of_their_mean_size": 7.2}, "LDA against r²SCAN": {"on_each_member's_sign": {"agree": 4, "disagree": 0}, "on_each_pair's_order": {"agree": 6, "disagree": 0}, "mean_difference": -3.5, "mean_absolute_difference_as_percent_of_the_mean_size": 4.6, "mean_absolute_difference_in_changes_between_members_as_percent_of_their_mean_size": 9.2}}}]}